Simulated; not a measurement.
{"material": "amorphous Ge₃₁S₃₆Se₃₃", "nominal_atomic_percent": {"Ge": 31.0, "S": 36.0, "Se": 33.0}, "how_its_cells_were_made": "A learned potential (a NEP) cooled 6 melts of about 100 atoms (starting temperature 1200 K) at 0.7 K/ps, under 0.3 GPa, and another, PET-MAD, annealed them. VASP, in r²SCAN+rVV10 without spin, then relaxed each glass's atoms and volume at 0 K. The melts were cooled under a load, which was chosen to bring six trial glasses near their measured densities. So fast a quench leaves more disorder than a real glass has, and the composition may really crystallise or unmix.", "cell": "Number 1 of 6. One cell's values scatter about the glass's.", "atoms_in_the_cell": {"Ge": 31, "S": 36, "Se": 33}, "structure": {"method": "A learned potential's quench, last relaxed in r²SCAN+rVV10 by our DFT code.", "cubic_cell_side_angstrom": 14.278, "positions_angstrom": {"Ge": [[6.25, 12.31, 0.63], [12.65, 11.43, 6.34], [5.21, 7.27, 4.19], [12.4, 6.07, 6.59], [0.59, 3.61, 7.07], [2.87, 12.24, 1.69], [6.66, 13.72, 7.6], [13.51, 0.72, 5.44], [12.13, 12.39, 0.5], [13.89, 7.34, 13.66], [7.98, 5.46, 13.95], [3.48, 2.89, 13.23], [11.38, 1.31, 13.95], [0.69, 10.65, 13.69], [9.45, 3.27, 2.02], [3.93, 11.75, 8.37], [3.86, 5.48, 7.26], [4.63, 9.33, 2.17], [8.55, 6.73, 2.89], [10.14, 3.96, 11.85], [0.89, 10.04, 8.13], [7.94, 1.94, 8.37], [3.02, 1.67, 2.25], [4.16, 8.61, 8.96], [9.18, 14.03, 1.75], [1.44, 4.29, 0.49], [11.38, 2.92, 7.15], [10.23, 8.9, 5.25], [11.79, 9.8, 12.62], [11.86, 6.73, 10.5], [6.68, 3.88, 11.13]], "S": [[5.84, 9.42, 4.05], [8.37, 2.6, 11.79], [7.73, 7.29, 0.89], [4.25, 7.13, 2.18], [3.61, 4.79, 0.11], [9.4, 8.77, 3.18], [3.98, 1.14, 0.3], [14.11, 5.06, 5.55], [13.75, 11.06, 1.26], [5.15, 6.61, 8.72], [8.03, 12.18, 2.04], [13.11, 14.17, 13.87], [4.46, 9.93, 7.21], [4.86, 12.94, 2.35], [4.03, 4.03, 4.39], [1.49, 8.56, 13.65], [11.9, 2.23, 5.08], [4.98, 3.8, 6.29], [12.06, 8.37, 0.03], [10.49, 4.91, 6.67], [10.16, 5.41, 13.51], [6.63, 5.84, 12.19], [10.34, 5.16, 9.99], [7.19, 0.26, 9.63], [10.53, 11.4, 13.52], [5.51, 9.41, 10.55], [10.16, 5.16, 3.0], [1.12, 9.34, 6.03], [7.19, 1.26, 6.38], [9.38, 0.34, 13.89], [10.75, 11.07, 5.2], [4.48, 13.57, 7.23], [13.59, 6.12, 11.8], [10.15, 1.68, 8.53], [4.78, 2.33, 3.48], [11.54, 2.74, 1.36]], "Se": [[2.12, 4.6, 8.58], [1.13, 2.97, 12.82], [6.39, 13.5, 13.05], [12.62, 13.64, 7.16], [11.21, 13.07, 2.59], [12.77, 10.21, 8.35], [1.62, 12.24, 8.5], [11.87, 2.38, 11.9], [13.33, 6.74, 8.64], [7.41, 3.53, 0.86], [13.23, 2.91, 8.61], [3.23, 6.92, 5.51], [12.28, 7.76, 4.98], [8.55, 8.57, 6.96], [8.88, 10.55, 8.16], [13.71, 10.84, 11.69], [14.17, 5.88, 1.2], [0.32, 11.12, 5.0], [4.62, 2.68, 11.16], [8.3, 12.28, 6.67], [7.03, 4.1, 8.78], [8.6, 1.43, 3.3], [2.07, 13.89, 3.33], [13.87, 13.98, 3.27], [1.88, 8.47, 9.62], [10.54, 8.69, 10.95], [2.36, 12.35, 13.66], [1.38, 1.66, 5.98], [5.59, 10.05, 0.16], [4.95, 11.57, 10.54], [2.42, 10.13, 2.59], [7.1, 5.9, 4.59], [1.17, 3.08, 2.5]]}}, "density": {"method": "The volume that VASP's r²SCAN+rVV10 gave after the learned potential's quench.", "known_error": "It was about 4% under the measured density in 32 chalcogenide glasses and films.", "g_per_cm3": 3.43}, "thermal_conductivity": {"method": "Calculated by the harmonic theory of Allen and Feldman, in r²SCAN+rVV10 without spin, by our plane-wave PAW DFT code. That relaxed the cell's atoms again at its volume, to 0.003 eV/Å, and found its force constants by perturbation theory, at 300 eV and Γ. They were interpolated to 4×4×4 wavevectors, with the long-ranged forces of the Born charges. A mode's diffusivity sums its couplings to the others by the heat flux, and we gave that sum's delta function a Gaussian's standard deviation of 0.53 meV, which is four spacings of the lower half of the modes. The modes have Bose–Einstein statistics, and the structure is frozen at every temperature. Anharmonicity, the long free paths of sound waves, any electrons' heat and a film's interfaces are left out.", "known_error": "It usually reads low, and it failed its check on changes. For about 35 chalcogenide glasses and films at room temperature, it gave a median of about 0.75 of the measured value, and 0.6 to 1.15 for eight in ten. Most bulk selenides read about 0.7, as did Ge₂Sb₂Te₅, the best-measured film, while one laboratory's films and two Te-rich glasses mostly read high. It followed the changes among bulk Ge–Ga–Se glasses, but among like tellurides it did worse than assuming none. Other temperatures are unchecked, and many such glasses soften or crystallise below 600 K.", "at_300_k_w_per_m_k": 0.178, "along_x_y_and_z_at_300_k_w_per_m_k": [0.179, 0.226, 0.128], "by_temperature_w_per_m_k": {"100 K": 0.148, "150 K": 0.163, "200 K": 0.171, "250 K": 0.175, "300 K": 0.178, "400 K": 0.181, "500 K": 0.182, "600 K": 0.183}}, "dielectric_response": {"method": "Perturbation theory in r²SCAN+rVV10 by our DFT code, on one shifted k-point, with the ions' part from the harmonic modes at Γ. One soft mode can dominate that part in a cell.", "known_error": "These weren't checked against measurements, and defect levels in a quenched cell's gap can inflate them. In 99 chalcogenide cells the electronic constant was a median 6% above that of a method in VASP, and the static one 9%. In this cell, the program warned that the k-points may be too few for this response.", "electronic_dielectric_constant": 5.57, "static_dielectric_constant": 8.25, "mean_born_charges_e": {"Ge": 2.58, "S": -1.32, "Se": -0.98}}, "run_times": ["r²SCAN+rVV10 relaxation, perturbation theory with a field and Allen–Feldman sums in our DFT code (100 atoms): 702 s on 16 vCPUs (AMD EPYC)."]}